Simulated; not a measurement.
{"material": "P-3m1 Ni₂In₃(0001) on I4/m Hf₅Te₄(110)", "family": "joints between two conductors", "design": {"substrate": "Hf5Te4", "film": "Ni2In3", "fit": 1}, "method": "One abrupt interface between two stoichiometric slabs in vacuum, at 0 K, with the film strained to the substrate. Indices are on the axes of each space group's standard setting. Each crystal was relaxed beforehand in r²SCAN+rVV10 in VASP. The learned potential PET-MAD ranked its faces and endings, and with D3 chose the arrangement, and but for magnetic metals and some other magnets set the film's thinning and inner displacements and each slab's far face, which DFT holds as they are. r²SCAN+rVV10 in our DFT code (PAW, 480 eV, dipole correction) relaxed up to 6 Å on each side of the interface, and the same atoms of each slab alone, for up to three pairs of endings. The values are those of the pair with the highest work of separation less the cost of its two cuts, which is the potential's less what the bare slabs gain in DFT.", "check_against_measurements": {"summary": "The works were compared with published values for 30 pairs. The 6 pairs of solid elements, whose values rest on estimated surface energies, were 0.27 J/m² off (root mean square), but the 24 of a metal on a carbide, nitride or boride, mostly measured as liquid drops and then raised by 28% (the median by which the solid metals' calculated surface energies exceed their liquids' measured surface tensions), were 1.3 J/m² too high on average, and their differences hardly beat predicting none (1.15 against 1.26 J/m²). The work functions of 41 faces, nearly all of elements, were 0.31 eV off, and 0.11 eV too low on average. Works between other compounds, and the distance, are unchecked. About a fifth of the library was added after this comparison: most of its magnets, ordered alloys and semimetals, every crystal of over 24 atoms, and those with Pr, Nd or a noble gas.", "properties": {"work of separation": {"bar": "missed, with an error in a change of 1.18 J/m², against a bar of 0.45 and 1.44 for predicting no change", "least_change_taken_as_resolved": "1.45 J/m²"}, "contact potential": {"bar": "missed, with an error in a change of 0.41 eV, against a bar of 0.30 and 0.82 for predicting no change", "least_change_taken_as_resolved": "0.45 eV"}}}, "warnings": ["Nothing tests how far the two crystals would react in time, or whether this interface could be grown. Other faces, endings or oxygen contents can give very different values."], "substrate": {"formula": "Hf5Te4", "space_group": "I4/m", "lattice_lengths_A": [10.664, 10.664, 3.773], "face": "(110)", "cells_in_the_ending": 1, "outer_planes_before_relaxing": "HfTe, Te at 0.8 Å, Hf at 2.1 Å, Hf at 2.5 Å", "on_the_relaxed_bare_face": "each element's outermost atom lies at a depth of 0.0 Å for Te and 0.4 Å for Hf", "bare_work_function_eV": 3.5}, "film": {"formula": "Ni2In3", "space_group": "P-3m1", "lattice_lengths_A": [4.377, 4.377, 5.264], "face": "(0001)", "cells_in_the_ending": 1, "outer_planes_before_relaxing": "In, Ni at 1.1 Å, In at 1.9 Å, Ni at 2.6 Å", "on_the_relaxed_bare_face": "each element's outermost atom lies at a depth of 0.0 Å for In and 1.1 Å for Ni", "note": "The lattice lengths are the unstrained crystal's, and the bare levels the strained film's.", "bare_work_function_eV": 4.36}, "fit": "7 cells of Ni₂In₃(0001) on 4 of Hf₅Te₄(110), with [1-100] along [001], in 113.8 Å² and 177 atoms; the film is strained by −0.4% and −1.6% in the plane and +0.8% along its normal", "values": {"work_of_separation_J_per_m2": 1.03, "shortest_distance_across_A": 2.85, "contact_potential_eV": 0.86}, "standard_errors": {}, "definitions": {"work_of_separation_J_per_m2": "The energy to part the interface into two relaxed slabs, with the film still strained.", "shortest_distance_across_A": "The shortest distance between an atom of the substrate and one of the film.", "contact_potential_eV": "The film's work function less the substrate's, on the bare faces that join."}, "search": ["the learned potential PET-MAD, with D3's dispersion, relaxed 32 placings, and has a work of separation of 1.18 J/m² for this one", "Hf₅Te₄ ends, before relaxing and in one cell of its face, in HfTe, Te at 0.8 Å, Hf at 2.1 Å, Hf at 2.5 Å", "Ni₂In₃ ends, before relaxing and in one cell of its face, in In, Ni at 1.1 Å, In at 1.9 Å, Ni at 2.6 Å"], "other_endings": [], "bonding": "shortest distance across 2.85 Å (In–Hf, the film's atom first); contacts within 1.17 times their covalent radii and 0.7 Å of both atoms' shortest: In–Hf 6.2 per nm² at 2.85–3.30 Å, In–Te 2.6 per nm² at 2.90–3.06 Å, Ni–Hf 0.9 per nm² at 3.35 Å", "structure": {"cell_A": [[7.547, 0.0, 0.0], [3.773, 15.081, 0.0], [0.0, 0.0, 43.2]], "symbols": "Te Hf Te Hf Hf Hf Te Hf Te Te Hf Te Hf Hf Hf Te Hf Te Te Hf Te Hf Hf Hf Te Hf Te Te Hf Te Hf Hf Hf Te Hf Te Te Hf Te Hf Hf Hf Te Hf Te Te Hf Te Hf Hf Hf Te Hf Te Te Hf Te Hf Hf Hf Te Hf Te Te Hf Te Hf Hf Hf Te Hf Te In Ni In Ni In In Ni In Ni In In Ni In Ni In In Ni In Ni In In Ni In Ni In In Ni In Ni In In Ni In Ni In In Ni In Ni In In Ni In Ni In In Ni In Ni In In Ni In Ni In In Ni In Ni In In Ni In Ni In In Ni In Ni In In Ni In Ni In In Ni In Ni In In Ni In Ni In In Ni In Ni In In Ni In Ni In In Ni In Ni In In Ni In Ni In", "substrate_atoms": 72, "positions_from_the_learned_potential_A": [[1.89, 5.84, 6.93], [1.88, 0.43, 7.35], [3.77, 2.56, 7.65], [3.77, 5.09, 9.03], [11.32, 15.07, 9.54], [1.89, 2.43, 9.9], [1.89, 5.0, 11.25], [3.77, 7.1, 11.92], [3.77, 1.76, 12.03], [3.77, 5.78, 14.49], [3.77, 0.44, 14.6], [1.89, 2.55, 15.2], [1.84, 5.13, 16.62], [1.96, 0.01, 16.99], [3.77, 2.48, 17.41], [3.75, 5.0, 18.75], [1.86, 7.1, 19.57], [1.91, 1.75, 19.49], [3.77, 13.38, 6.93], [3.77, 7.97, 7.35], [5.66, 10.1, 7.65], [5.66, 12.63, 9.03], [9.43, 7.53, 9.54], [3.77, 9.97, 9.9], [3.77, 12.54, 11.25], [5.66, 14.64, 11.92], [5.66, 9.3, 12.03], [5.66, 13.32, 14.49], [5.66, 7.98, 14.6], [3.78, 10.08, 15.22], [3.79, 12.68, 16.59], [3.76, 7.53, 17.05], [5.63, 10.0, 17.44], [5.69, 12.58, 18.82], [3.79, 14.69, 19.22], [3.75, 9.31, 19.52], [5.66, 5.84, 6.93], [5.66, 0.43, 7.35], [7.55, 2.56, 7.65], [7.55, 5.09, 9.03], [7.54, 15.07, 9.54], [5.66, 2.43, 9.9], [5.66, 5.0, 11.25], [7.55, 7.1, 11.92], [7.55, 1.76, 12.03], [7.55, 5.78, 14.49], [7.55, 0.44, 14.6], [5.67, 2.55, 15.23], [5.69, 5.13, 16.61], [5.62, 0.01, 16.99], [7.58, 2.47, 17.4], [7.52, 5.02, 18.89], [5.58, 7.13, 19.53], [5.68, 1.79, 19.45], [7.55, 13.38, 6.93], [7.54, 7.97, 7.35], [9.43, 10.1, 7.65], [9.43, 12.63, 9.03], [5.66, 7.53, 9.54], [7.55, 9.97, 9.9], [7.55, 12.54, 11.25], [9.43, 14.64, 11.92], [9.43, 9.3, 12.03], [9.43, 13.32, 14.49], [9.43, 7.98, 14.6], [7.54, 10.07, 15.24], [7.55, 12.63, 16.61], [7.54, 7.55, 17.07], [9.45, 10.0, 17.42], [9.46, 12.56, 18.8], [7.62, 14.63, 19.63], [7.56, 9.4, 19.44], [8.65, 6.07, 36.27], [7.39, 8.23, 35.18], [6.12, 6.07, 34.45], [8.63, 6.07, 33.59], [7.37, 8.23, 32.54], [8.64, 6.07, 30.99], [7.38, 8.23, 29.86], [6.12, 6.07, 29.11], [8.64, 6.07, 28.36], [7.38, 8.23, 27.23], [8.7, 6.1, 25.66], [7.42, 8.26, 24.55], [6.16, 6.02, 23.94], [8.73, 6.04, 23.02], [7.29, 7.88, 21.94], [4.87, 8.23, 36.27], [3.62, 10.38, 35.18], [2.35, 8.22, 34.45], [4.86, 8.23, 33.59], [3.6, 10.38, 32.54], [4.87, 8.23, 30.99], [3.61, 10.38, 29.86], [2.35, 8.23, 29.11], [4.86, 8.23, 28.36], [3.6, 10.38, 27.23], [4.87, 8.26, 25.67], [3.63, 10.36, 24.59], [2.38, 8.27, 23.62], [4.93, 8.13, 23.1], [3.37, 10.83, 21.96], [4.87, 12.54, 36.27], [11.17, 14.69, 35.18], [9.9, 12.53, 34.45], [4.86, 12.53, 33.59], [11.15, 14.69, 32.54], [4.87, 12.54, 30.99], [11.16, 14.69, 29.86], [9.9, 12.54, 29.11], [4.86, 12.54, 28.36], [11.15, 14.69, 27.23], [4.9, 12.51, 25.73], [11.17, 14.7, 24.64], [9.85, 12.58, 24.03], [4.83, 12.54, 23.2], [11.08, 14.6, 22.04], [8.65, 10.38, 36.27], [7.39, 12.53, 35.18], [6.12, 10.38, 34.45], [8.63, 10.38, 33.59], [7.37, 12.54, 32.54], [8.64, 10.38, 30.99], [7.38, 12.54, 29.86], [6.12, 10.38, 29.11], [8.64, 10.38, 28.36], [7.38, 12.54, 27.23], [8.62, 10.34, 25.7], [7.32, 12.51, 24.57], [6.1, 10.36, 23.57], [8.62, 10.45, 23.15], [7.51, 12.56, 21.87], [1.1, 1.76, 36.27], [7.39, 3.92, 35.18], [6.12, 1.76, 34.45], [1.09, 1.76, 33.59], [7.37, 3.92, 32.54], [1.1, 1.77, 30.99], [7.38, 3.92, 29.86], [6.12, 1.76, 29.11], [1.09, 1.76, 28.36], [7.38, 3.92, 27.23], [1.12, 1.77, 25.72], [7.43, 3.91, 24.64], [6.13, 1.75, 23.86], [1.06, 1.8, 23.17], [7.32, 3.91, 21.97], [8.65, 14.69, 36.27], [3.62, 1.76, 35.18], [6.12, 14.69, 34.45], [8.63, 14.69, 33.59], [3.6, 1.76, 32.54], [8.64, 14.69, 30.99], [3.61, 1.76, 29.86], [6.12, 14.69, 29.11], [8.64, 14.69, 28.36], [3.6, 1.76, 27.23], [8.59, 14.71, 25.7], [3.6, 1.77, 24.62], [6.1, 14.7, 23.74], [8.6, 14.69, 23.08], [3.74, 1.77, 21.99], [4.87, 3.92, 36.27], [3.62, 6.07, 35.18], [2.35, 3.92, 34.45], [4.86, 3.92, 33.59], [3.6, 6.07, 32.54], [4.87, 3.92, 30.99], [3.61, 6.07, 29.86], [2.35, 3.92, 29.11], [4.86, 3.92, 28.36], [3.6, 6.07, 27.23], [4.85, 3.91, 25.71], [3.62, 6.09, 24.57], [2.38, 3.91, 23.72], [4.89, 3.91, 23.12], [3.71, 6.05, 21.87]], "relaxed_positions_A": [[1.89, 5.84, 6.93], [1.88, 0.43, 7.35], [3.77, 2.56, 7.65], [3.77, 5.09, 9.03], [11.32, 15.07, 9.54], [1.89, 2.43, 9.9], [1.89, 5.0, 11.25], [3.77, 7.1, 11.92], [3.77, 1.76, 12.03], [3.77, 5.78, 14.49], [3.77, 0.44, 14.6], [1.9, 2.56, 15.21], [1.83, 5.12, 16.61], [1.97, 0.02, 16.98], [3.76, 2.49, 17.41], [3.74, 5.02, 18.74], [1.88, 7.08, 19.64], [1.97, 1.65, 19.51], [3.77, 13.38, 6.93], [3.77, 7.97, 7.35], [5.66, 10.1, 7.65], [5.66, 12.63, 9.03], [9.43, 7.53, 9.54], [3.77, 9.97, 9.9], [3.77, 12.54, 11.25], [5.66, 14.64, 11.92], [5.66, 9.3, 12.03], [5.66, 13.32, 14.49], [5.66, 7.98, 14.6], [3.78, 10.09, 15.25], [3.82, 12.65, 16.6], [3.76, 7.54, 17.05], [5.64, 10.04, 17.45], [5.73, 12.68, 18.85], [3.68, 14.7, 19.19], [3.73, 9.34, 19.53], [5.66, 5.84, 6.93], [5.66, 0.43, 7.35], [7.55, 2.56, 7.65], [7.55, 5.09, 9.03], [7.54, 15.07, 9.54], [5.66, 2.43, 9.9], [5.66, 5.0, 11.25], [7.55, 7.1, 11.92], [7.55, 1.76, 12.03], [7.55, 5.78, 14.49], [7.55, 0.44, 14.6], [5.68, 2.56, 15.25], [5.69, 5.14, 16.62], [5.61, 0.02, 17.0], [7.6, 2.5, 17.41], [7.53, 5.06, 18.86], [5.55, 7.12, 19.57], [5.7, 1.9, 19.47], [7.55, 13.38, 6.93], [7.54, 7.97, 7.35], [9.43, 10.1, 7.65], [9.43, 12.63, 9.03], [5.66, 7.53, 9.54], [7.55, 9.97, 9.9], [7.55, 12.54, 11.25], [9.43, 14.64, 11.92], [9.43, 9.3, 12.03], [9.43, 13.32, 14.49], [9.43, 7.98, 14.6], [7.53, 10.07, 15.24], [7.53, 12.63, 16.61], [7.53, 7.55, 17.06], [9.44, 9.99, 17.4], [9.47, 12.52, 18.76], [7.89, 14.62, 19.81], [7.55, 9.39, 19.48], [8.61, 6.06, 36.36], [7.36, 8.22, 35.27], [6.09, 6.06, 34.54], [8.6, 6.06, 33.68], [7.34, 8.22, 32.64], [8.61, 6.06, 31.08], [7.35, 8.22, 29.95], [6.09, 6.06, 29.2], [8.6, 6.06, 28.45], [7.34, 8.22, 27.33], [8.66, 6.09, 25.71], [7.39, 8.25, 24.62], [6.13, 6.01, 23.98], [8.7, 6.03, 23.05], [7.26, 7.9, 22.0], [4.84, 8.22, 36.36], [3.59, 10.37, 35.27], [2.32, 8.21, 34.54], [4.83, 8.22, 33.68], [3.57, 10.37, 32.64], [4.84, 8.22, 31.08], [3.58, 10.37, 29.95], [2.32, 8.22, 29.2], [4.83, 8.22, 28.45], [3.57, 10.37, 27.33], [4.84, 8.24, 25.75], [3.6, 10.35, 24.64], [2.35, 8.25, 23.68], [4.9, 8.13, 23.19], [3.36, 10.8, 22.01], [4.84, 12.53, 36.36], [11.13, 14.68, 35.27], [9.86, 12.52, 34.54], [4.83, 12.52, 33.68], [11.11, 14.68, 32.64], [4.84, 12.53, 31.08], [11.12, 14.68, 29.95], [9.86, 12.53, 29.2], [4.83, 12.53, 28.45], [11.12, 14.68, 27.33], [4.86, 12.5, 25.79], [11.14, 14.7, 24.69], [9.81, 12.58, 24.06], [4.78, 12.54, 23.25], [11.02, 14.58, 22.04], [8.61, 10.37, 36.36], [7.36, 12.52, 35.27], [6.09, 10.37, 34.54], [8.6, 10.37, 33.68], [7.34, 12.53, 32.64], [8.61, 10.37, 31.08], [7.35, 12.53, 29.95], [6.09, 10.37, 29.2], [8.6, 10.37, 28.45], [7.34, 12.53, 27.33], [8.59, 10.34, 25.77], [7.29, 12.51, 24.65], [6.07, 10.36, 23.62], [8.6, 10.42, 23.21], [7.51, 12.49, 21.91], [1.07, 1.75, 36.36], [7.36, 3.91, 35.27], [6.09, 1.75, 34.54], [1.05, 1.75, 33.68], [7.34, 3.91, 32.64], [1.06, 1.76, 31.08], [7.35, 3.91, 29.95], [6.09, 1.75, 29.2], [1.06, 1.75, 28.45], [7.34, 3.91, 27.33], [1.08, 1.76, 25.79], [7.39, 3.89, 24.7], [6.08, 1.73, 23.89], [1.01, 1.78, 23.23], [7.31, 3.88, 22.02], [8.61, 14.68, 36.36], [3.59, 1.75, 35.27], [6.09, 14.68, 34.54], [8.6, 14.68, 33.68], [3.57, 1.75, 32.64], [8.61, 14.68, 31.08], [3.58, 1.75, 29.95], [6.09, 14.68, 29.2], [8.6, 14.68, 28.45], [3.57, 1.75, 27.33], [8.56, 14.7, 25.75], [3.55, 1.75, 24.68], [6.06, 14.67, 23.77], [8.53, 14.68, 23.09], [3.67, 1.76, 22.05], [4.84, 3.91, 36.36], [3.59, 6.06, 35.27], [2.32, 3.91, 34.54], [4.83, 3.91, 33.68], [3.57, 6.06, 32.64], [4.84, 3.91, 31.08], [3.58, 6.06, 29.95], [2.32, 3.91, 29.2], [4.83, 3.91, 28.45], [3.57, 6.06, 27.33], [4.82, 3.9, 25.76], [3.59, 6.08, 24.63], [2.35, 3.9, 23.76], [4.87, 3.9, 23.15], [3.71, 6.05, 21.93]], "largest_force_eV_per_A": 0.058}, "run_times": ["structure search with the learned potential PET-MAD and D3 (177 atoms): 188 s on 16 vCPUs (AMD EPYC).", "r²SCAN+rVV10 relaxation of a slab in our DFT code, 3 runs (72 to 177 atoms): 135 to 1,469 s each on 16 vCPUs (Intel Xeon).", "r²SCAN+rVV10 single point of a slab in our DFT code, 3 runs (72 to 177 atoms): 33 to 696 s each on 16 vCPUs (AMD EPYC, Intel Xeon)."]}